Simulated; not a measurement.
{"formula": "ScNi9Sb2", "space_group": "P4/mmm", "property": "Bader charges", "method": {"name": "r²SCAN, with Bader's analysis of the density", "program": "our DFT code", "known_error": "In our tests on over 100 crystals, our DFT code's and VASP's mean charges of an element differed by 0.01 e in the median, and by about 0.3 e at most, in perchlorates, where our DFT code's match a calculation with all the electrons."}, "notes": ["Sites are numbered by element in the order of the structure's list, and are given only where an element's atoms differ by 0.05 e or more.", "A Bader charge is not an oxidation state: in a salt it's usually smaller, and in an alloy it also counts how the atoms share the space.", "Our own script averages the atoms' charges, and gives any maximum of the density on a bond between two like atoms of a non-metal or metalloid to those atoms.", "Electrons between the atoms, as in an electride, count as an atom's unless the density has a maximum there.", "The values leave out spin–orbit coupling."], "values": {"mean_charges_e": {"Sc": 1.51, "Ni": -0.24, "Sb": 0.33}, "charges_of_unlike_sites_e": {"Ni1": -0.48, "Ni2": -0.1, "Ni3": -0.12, "Ni4": -0.32}, "mean_basin_volumes_Å3": {"Sc": 9.3, "Ni": 12.0, "Sb": 16.1}}, "structure": {"cell": {"a": 3.693, "c": 10.985}, "sites": [["Sc", "1a", 0, 0, 0], ["Ni", "1c", 0.5, 0.5, 0], ["Ni", "2e", 0, 0.5, 0.5], ["Ni", "2h", 0.5, 0.5, 0.3369], ["Ni", "4i", 0, 0.5, 0.1678], ["Sb", "2g", 0, 0, 0.3303]], "relaxed_in": "r²SCAN", "starting_structure": "a calculated one from the Alexandria database"}, "ground_state": {"method": "r²SCAN", "program": "our DFT code", "energy_above_hull_meV_per_atom": 92, "magnetic_order": "none"}, "run_times": {"this_property": ["Our DFT code, r²SCAN single point with Bader charges (12 atoms, 588 k-points): 35 s on 4 vCPUs (AMD EPYC)."]}}